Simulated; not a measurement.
{"formula": "CoP", "space_group": "Pnma", "property": "relaxed structure and ground state", "method": {"name": "OFR2", "program": "VASP 6.6.1", "in_general": "The crystal is relaxed with density functional theory in VASP, a plane-wave PAW code, using OFR2, a meta-GGA functional that takes the density's Laplacian in place of the orbitals' kinetic energy, with spin. DFT starts from a learned potential's guess (PET-MAD or PET-OMat) where that lies near the starting structure, and from the starting structure too where the guess goes far. A few collinear magnetic orders are tried wherever a moment survives, and the relaxation keeps the starting symmetry unless such an order lowers it. All this is at 0 K, for perfectly ordered crystals, without zero-point energy, spin–orbit coupling, a Hubbard U or long-range dispersion forces. VASP gives the energies, forces and stresses, and our own optimiser moves the atoms and the cell, with the stress corrected for the finite cutoff. In our tests 14 of 17 magnets with up to four atoms gave a result, for 4 to 38 core-hours each, and most larger ones hadn't after three hours on 16 CPUs. Its stress missed its energy's slope by enough to move the volumes of elemental H, Mn and Fe by 4 to 5%, and its forces on Zr were noisy by up to 0.08 eV/Å. Two elements that it doesn't take here converged in it to energies that seem too low by over 0.1 eV per atom, and a compound could do the same.", "caveats": ["In our tests this functional took one or more elements, which it isn't run on, to energies that seem too low by over 0.1 eV per atom. A compound could do the same."]}, "structure": {"cell": {"a": 5.026, "b": 3.252, "c": 5.499}, "sites": [["Co", "4c", -0.0006, 0.25, 0.1972], ["P", "4c", 0.1926, 0.25, 0.5825]], "relaxed_in": "OFR2", "starting_structure": "a measured one from the Crystallography Open Database", "before_relaxation": {"space_group": "Pnma", "cell": {"a": 5.076, "b": 3.281, "c": 5.599}, "sites": [["Co", "4c", 0.005, 0.25, 0.2], ["P", "4c", 0.19, 0.25, 0.57]]}}, "values": {"volume_Å3_per_atom": 11.23, "density_g_per_cm3": 6.64, "formation_energy_eV_per_atom": -0.593, "band_gap_eV": 0.0, "magnetic_order": "none"}, "measured": ["Measured at an unlisted temperature: a = 5.076 Å, b = 3.281 Å and c = 5.599 Å (Wyckoff, Crystal Structures, volume 1, 1963; COD 9008928). The relaxed volume is 3.6% smaller. In the measured cell, the relaxed fractional coordinates put every atom within 0.08 Å of its measured place."], "notes_on_the_results": {"notes": ["Relaxed CoP: space group Pnma, 8 atoms in the primitive cell, 11.23 Å³ per atom, 6.64 g/cm³", "Neighbours: Co has 6 P (1 at 2.18, 2 at 2.25 and 3 at 2.33 Å) and 4 Co (2 at 2.58 and 2 at 2.71 Å) [CoP₆ octahedron, angles 72 to 106°]. P has 6 Co (1 at 2.18, 2 at 2.25 and 3 at 2.33 Å).", "Formation energy: −0.593 eV per atom, from ferromagnetic hcp Co (space group P6_3/mmc) and black P (space group Cmce; measured enthalpies usually start from red P or else from white P, which lies higher).", "Magnetism: no moments. No lower state came from starting with parallel or opposed spins.", "Band gap (OFR2): none, so it is a metal. The density of states at the Fermi level, averaged over about 0.1 eV, is 0.51 per eV per atom."]}, "run_times": {"this_calculation": ["VASP, OFR2 single point, 7 runs (8 atoms, light settings): from 2.2 min (54 k-points, spin-polarised) to 4.8 min (240 k-points, spin-polarised) on 4 vCPUs, summing to 24 min.", "VASP, OFR2 single point, 4 runs: from 92 s (8 atoms, 480 k-points) to 7.6 min (16 atoms, 120 k-points, spin-polarised, light settings) on 16 vCPUs (AMD EPYC), summing to 16 min.", "The learned potential PET-OMat, finite-difference Hessian to precondition DFT's relaxation, 2 runs (8 atoms): 9 to 12 s each on 4 vCPUs.", "VASP, OFR2 relaxation, 2 runs (8 atoms, 3 steps): 4.7 min (480 k-points) and 5.1 min (224 k-points) on 16 vCPUs (AMD EPYC).", "VASP, OFR2 single point with band energies (8 atoms, 480 k-points, bands at 238 k-points): 7.2 min on 16 vCPUs (AMD EPYC).", "Together these used 11 vCPU-hours."]}}